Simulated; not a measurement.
{"formula": "Ca2RuSnN", "space_group": "P4/mmm", "property": "relaxed structure and formation energy", "method": {"name": "r²SCAN", "program": "dft", "known_error": "On compounds other than oxides and halides in our tests, it missed measured formation enthalpies by 0.06 eV per atom and volumes by 1.6% on average. Its competing phases and elements may have used any of our builds. Put on one zero, their energies agreed within 0.13 meV per atom in nine of ten, but about one magnetic run in fifty ended in another state."}, "notes": ["A learned potential took the relaxation's first steps, and DFT finished it. No distortion of lower symmetry was looked for, except any that an order of spins or orbitals brings, so the crystal may be unstable against one.", "The values with spin–orbit coupling rest on a further run, with no atom moved and the spins started along c. All the others leave it out.", "The hull is built from a list of measured and predicted phases of these elements, in the same method. Most of those were relaxed by a learned potential and then loosely by DFT, which in a few left the potential's cell as it was.", "In our tests the cohesive energies of 22 transition metals missed by 0.4 eV per atom on average, and a compound carries its elements' errors in proportion.", "The states at the Fermi level are averaged over about 0.1 eV.", "The formation energy is relative to fcc Ca, hcp Ru, grey Sn and N₂ molecules.", "Our list of phases has no other structure of this formula, so none was compared.", "The magnetic orders were compared without spin–orbit coupling, which is strong on Ru, and can change which is lowest."], "caution": "Some of these results are doubtful; see the notes after them.", "structure": {"cell": {"a": 5.056, "c": 3.848}, "sites": [["Ca", "2e", 0, 0.5, 0.5], ["Ru", "1a", 0, 0, 0], ["Sn", "1c", 0.5, 0.5, 0], ["N", "1b", 0, 0, 0.5]], "relaxed_in": "r²SCAN", "before_relaxation": {"source": "a calculated one from the Alexandria database", "space_group": "P4/mmm", "cell": {"a": 5.13, "c": 3.835}, "sites": [["Ca", "2e", 0, 0.5, 0.5], ["Ru", "1a", 0, 0, 0], ["Sn", "1c", 0.5, 0.5, 0], ["N", "1b", 0, 0, 0.5]]}}, "values": {"formation_energy_eV_per_atom": -0.603, "energy_above_hull_meV_per_atom": 121, "cohesive_energy_eV_per_atom": 4.31, "band_gap_eV": 0.0, "states_at_fermi_level_per_eV_per_atom": 0.46, "unenhanced_sommerfeld_coefficient_mJ_per_K2_per_mol_of_atoms": 1.09, "density_g_per_cm3": 5.3, "volume_Å3_per_atom": 19.67, "magnetic_order": "antiferromagnetic", "kind_of_order_is_decided_in_this_method": true, "net_moment_μB_per_formula_unit": 0.0, "formation_energy_with_spin_orbit_eV_per_atom": -0.604, "band_gap_with_spin_orbit_eV": 0.0, "states_at_fermi_level_with_spin_orbit_per_eV_per_atom": 0.45, "dimensions_of_bonding": 3, "is_polar": false, "nearest_neighbours_Å": {"Ru–N": 1.92, "Ca–N": 2.53, "Ca–Sn": 3.18}, "neighbours": {"Ca": "2 N at 2.53 Å (180° apart), 4 Ru at 3.18 Å and 4 Sn at 3.18 Å", "Ru": "2 N at 1.92 Å (180° apart), 8 Ca at 3.18 Å and 4 Sn at 3.57 Å", "Sn": "8 Ca at 3.18 Å and 4 Ru at 3.57 Å", "N": "2 Ru at 1.92 Å (180° apart) and 4 Ca at 2.53 Å [NRu₂Ca₄ octahedron]"}, "shortest_distances_of_other_pairs_Å": {"Ca–Ca": 3.57, "Ru–Ru": 3.85, "Sn–Sn": 3.85}, "lowest_mixture_of_other_formulas": [{"formula": "Ca7Sn3N2", "space_group": "Cmmm", "share_of_atoms": 0.444, "formation_energy_eV_per_atom": -0.953, "structure_is_from": "Alexandria"}, {"formula": "Ca3RuN3", "space_group": "Cmcm", "share_of_atoms": 0.294, "formation_energy_eV_per_atom": -0.874, "structure_is_from": "Alexandria"}, {"formula": "CaRu4Sn6", "space_group": "I-42m", "share_of_atoms": 0.163, "formation_energy_eV_per_atom": -0.266, "structure_is_from": "OQMD"}, {"formula": "Ru", "share_of_atoms": 0.099}], "energy_above_that_mixture_meV_per_atom": 121}, "notes_on_the_results": {"notes": ["Only some starts reach its moments, and DFT often gives such a metal moments that the real one lacks, so this one's may not be real."]}, "run_times": {"relaxation_and_ground_state": ["The learned potential PET-MAD, first guess at the structure, which DFT may not use (5 atoms): 11 s on 4 vCPUs (Intel Xeon).", "r²SCAN single point, 15 runs: from 4 s (5 atoms, 96 k-points, spin-polarised) to 24 s (10 atoms, 160 k-points, spin-polarised, light settings) on 4 vCPUs, summing to 2.9 min.", "r²SCAN single point, 2 runs (spin-polarised): 19 s (10 atoms, 512 k-points) and 29 s (20 atoms, 128 k-points, light settings) on 16 vCPUs (Intel Xeon).", "r²SCAN relaxation, 5 runs (5 atoms, 5 steps): from 12 s to 44 s (both of those: 384 k-points, spin-polarised) on 4 vCPUs, summing to 1.8 min.", "r²SCAN relaxation, 3 runs: from 13 s (5 atoms, 1,024 k-points, 5 steps) to 30 s (10 atoms, 512 k-points, spin-polarised, 4 steps) on 16 vCPUs (Intel Xeon), summing to 63 s.", "r²SCAN single point with band energies (10 atoms, 512 k-points, bands at 222 k-points, spin-polarised): 69 s on 16 vCPUs (Intel Xeon).", "r²SCAN single point with density of states, 2 runs (10 atoms, 90 k-points, 720-point k-mesh for the density of states, spin-polarised): 18 to 21 s each on 16 vCPUs (Intel Xeon).", "r²SCAN+SOC single point with density of states (10 atoms, 90 k-points, 720-point k-mesh for the density of states): 74 s on 16 vCPUs (AMD EPYC).", "Together these used 98 vCPU-minutes."]}}